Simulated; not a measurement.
{"formula": "LaCu3O4", "space_group": "Pm-3n", "property": "relaxed structure and formation energy", "method": {"name": "r²SCAN+U (U = 3 eV on Cu)", "program": "dft", "known_error": "On oxides, oxysalts and halides of mono- and divalent Cu in our tests, each left out of the fit of its elements' energies, it missed measured formation enthalpies by 0.02 eV per atom on average. Its competing phases and elements may have used one too. Put on one zero, their energies agreed within 0.13 meV per atom in nine of ten, but about one magnetic run in fifty ended in another state."}, "notes": ["A learned potential took the relaxation's first steps, and DFT finished it. No distortion of lower symmetry was looked for, except any that an order of spins or orbitals brings, so the crystal may be unstable against one.", "The hull is built from a list of measured and predicted phases of these elements, in the same method. Most of those were relaxed by a learned potential and then loosely by DFT, which in a few left the potential's cell as it was.", "The energies of the metals with a U, and of O₂, F₂ and Cl₂, each have a shift that is fitted to measured formation enthalpies.", "The states at the Fermi level are averaged over about 0.1 eV.", "The formation energy is relative to double hcp La, Cu's fitted energy and O₂'s fitted energy.", "Our list of phases has no other structure of this formula, so none was compared.", "r²SCAN+U can choose the wrong magnetic order, or give one to a crystal that really has none."], "caution": "Some of these results are doubtful; see the notes after them.", "structure": {"cell": {"a": 5.763}, "sites": [["La", "2a", 0, 0, 0], ["Cu", "6c", 0.25, 0, 0.5], ["O", "8e", 0.25, 0.25, 0.25]], "relaxed_in": "r²SCAN+U (U = 3 eV on Cu)", "before_relaxation": {"source": "a calculated one from the Alexandria database", "space_group": "Pm-3n", "cell": {"a": 5.783}, "sites": [["La", "2a", 0, 0, 0], ["Cu", "6c", 0.25, 0, 0.5], ["O", "8e", 0.25, 0.25, 0.25]]}}, "values": {"formation_energy_eV_per_atom": -1.623, "energy_above_hull_meV_per_atom": 79, "band_gap_eV": 0.0, "states_at_fermi_level_per_eV_per_atom": 0.22, "unenhanced_sommerfeld_coefficient_mJ_per_K2_per_mol_of_atoms": 0.53, "density_g_per_cm3": 6.83, "volume_Å3_per_atom": 11.96, "magnetic_order": "ferromagnetic", "kind_of_order_is_decided_in_this_method": false, "net_moment_μB_per_formula_unit": 2.0, "dimensions_of_bonding": 3, "is_polar": false, "nearest_neighbours_Å": {"Cu–O": 2.04, "La–O": 2.5}, "neighbours": {"La": "8 O at 2.50 Å [LaO₈ cube]", "Cu": "4 O at 2.04 Å and 2 Cu at 2.88 Å [CuO₄ square]", "O": "3 Cu at 2.04 Å and 2 La at 2.50 Å"}, "shortest_distances_of_other_pairs_Å": {"La–Cu": 3.22}, "lowest_mixture_of_other_formulas": [{"formula": "La2CuO4", "space_group": "I4/mmm", "share_of_atoms": 0.438, "formation_energy_eV_per_atom": -2.946, "structure_is_from": "the Materials Project"}, {"formula": "CuO", "space_group": "C2/c", "share_of_atoms": 0.375, "formation_energy_eV_per_atom": -0.813, "structure_is_from": "the Materials Project"}, {"formula": "Cu2O", "space_group": "Pn-3m", "share_of_atoms": 0.188, "formation_energy_eV_per_atom": -0.575, "structure_is_from": "the Materials Project"}], "energy_above_that_mixture_meV_per_atom": 79}, "notes_on_the_results": {"notes": ["Another state ties with parallel spins, which are shown by convention.", "The relaxed crystal is itself among the listed phases, one from Alexandria.", "The magnetic order is undecided, since the lowest states are too close to rank with confidence.", "Occupations of the d shells' natural orbitals, out of 1 for each spin, with U = 3 eV on Cu: Cu, majority 1.00 × 2, 0.99 × 2, 0.97 and minority 0.99 × 3, 0.96, 0.63.", "The electrons with a U may settle in several states, and this is the lowest that a search found in this cell.", "Its electrons could fill whole bands, but these overlap the next by at least 1.13 eV.", "The crystal comes out as a metal with its U, which suits insulators: a U favours moments, and an order of charges or orbitals that would open a gap can be missed."]}, "run_times": {"relaxation_and_ground_state": ["The learned potential PET-MAD, first guess at the structure, which DFT may not use (16 atoms): 12 s on 4 vCPUs (AMD EPYC).", "r²SCAN+U single point, 13 runs: from 9 s (16 atoms, 54 k-points, spin-polarised) to 75 s (32 atoms, 4×4×4 k-mesh, spin-polarised, light settings) on 4 vCPUs, summing to 6.5 min.", "r²SCAN+U single point, 6 runs (spin-polarised): from 13 s (32 atoms, 64 k-points, light settings) to 78 s (32 atoms, 250 k-points) on 16 vCPUs (AMD EPYC), summing to 3.1 min.", "r²SCAN+U search for the lowest filling of the orbitals, 2 runs (16 atoms, 3×3×3 k-mesh, spin-polarised, light settings): 5 to 10 s each on 4 vCPUs (AMD EPYC).", "r²SCAN+U relaxation (16 atoms, 256 k-points, spin-polarised, 5 steps): 35 s on 4 vCPUs (Intel Xeon Platinum 8488C).", "r²SCAN+U relaxation, 2 runs (spin-polarised): 42 s (16 atoms, 256 k-points, 5 steps) and 2.5 min (32 atoms, 175 k-points, 7 steps) on 16 vCPUs (AMD EPYC).", "r²SCAN+U single point with band energies, 2 runs (16 atoms, 500 k-points, spin-polarised): 16 s (bands at 2 k-points) and 33 s (bands at 55 k-points) on 4 vCPUs.", "r²SCAN+U single point with band energies (16 atoms, 500 k-points, bands at 55 k-points, spin-polarised): 9 s on 16 vCPUs (AMD EPYC).", "Together these used 2.3 vCPU-hours."]}}